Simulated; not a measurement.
{"formula": "BaSrCaFeO6", "space_group": "F-43m", "property": "Bader charges", "method": {"name": "r²SCAN+U (U = 2.5 eV on Fe), with Bader's analysis of the density", "program": "our DFT code", "known_error": "In our tests on over 100 crystals, our DFT code's and VASP's mean charges of an element differed by 0.01 e in the median, and by about 0.3 e at most, in perchlorates, where our DFT code's match a calculation with all the electrons."}, "notes": ["A Bader charge is not an oxidation state: in a salt it's usually smaller, and in an alloy it also counts how the atoms share the space.", "Our own script averages the atoms' charges, and gives any maximum of the density on a bond between two like atoms of a non-metal or metalloid to those atoms.", "Electrons between the atoms, as in an electride, count as an atom's unless the density has a maximum there.", "The remaining notes are on the crystal's structure and ground state.", "r²SCAN+U can choose the wrong magnetic order, or give one to a crystal that really has none."], "caution": "The crystal's structure or ground state is in some doubt; see the notes after the results.", "structure": {"cell": {"a": 8.15}, "sites": [["Ba", "4a", 0, 0, 0], ["Sr", "4b", 0.5, 0.5, 0.5], ["Ca", "4c", 0.25, 0.25, 0.25], ["Fe", "4d", 0.75, 0.75, 0.75], ["O", "24g", 0.5243, 0.25, 0.25]], "relaxed_in": "r²SCAN+U (U = 2.5 eV on Fe)", "starting_structure": "a calculated one from the Materials Project"}, "values": {"mean_charges_e": {"Ba": 1.58, "Sr": 1.65, "Ca": 1.54, "Fe": 2.03, "O": -1.13}, "mean_basin_volumes_Å3": {"Ba": 21.8, "Sr": 17.4, "Ca": 10.4, "Fe": 6.0, "O": 13.3}}, "ground_state": {"method": "r²SCAN+U", "program": "our DFT code", "energy_above_hull_meV_per_atom": 98, "magnetic_order": "ferromagnetic"}, "notes_on_the_results": {"notes": ["The remaining notes are on the crystal's structure and ground state.", "The Fe ions lie on a symmetry axis and, by a rough count from the net moment, may have their d level partly filled. Uniform strains that split it led to no clearly lower state, but no run started from a Jahn–Teller distortion that alternates from ion to ion. So r²SCAN+U could have missed a gap that needs such a distortion, or an order of the orbitals or charges.", "The crystal comes out as a metal with its U, which suits insulators: a U favours moments, and an order of charges or orbitals that would open a gap can be missed."]}, "run_times": {"this_property": ["Our DFT code, r²SCAN+U single point with Bader charges (10 atoms, 1,024 k-points, spin-polarised): 66 s on 4 vCPUs (AMD EPYC)."]}}